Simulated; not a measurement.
{"formula": "La2Zn7Sn", "space_group": "P-4m2", "property": "Bader charges", "method": {"name": "r²SCAN, with Bader's analysis of the density", "program": "our DFT code", "known_error": "In our tests on over 100 crystals, our DFT code's and VASP's mean charges of an element differed by 0.01 e in the median, and by about 0.3 e at most, in perchlorates, where our DFT code's match a calculation with all the electrons."}, "notes": ["Sites are numbered by element in the order of the structure's list, and are given only where an element's atoms differ by 0.05 e or more.", "A Bader charge is not an oxidation state: in a salt it's usually smaller, and in an alloy it also counts how the atoms share the space.", "Our own script averages the atoms' charges, and gives any maximum of the density on a bond between two like atoms of a non-metal or metalloid to those atoms.", "Electrons between the atoms, as in an electride, count as an atom's unless the density has a maximum there.", "The values leave out spin–orbit coupling."], "values": {"mean_charges_e": {"La": 1.48, "Zn": -0.36, "Sn": -0.43}, "charges_of_unlike_sites_e": {"Zn1": -0.33, "Zn2": -0.31, "Zn3": -0.21, "Zn4": -0.39, "Zn5": -0.45}, "mean_basin_volumes_Å3": {"La": 23.4, "Zn": 18.4, "Sn": 25.9}}, "structure": {"cell": {"a": 4.354, "c": 10.629}, "sites": [["La", "2g", 0, 0.5, 0.2388], ["Zn", "1a", 0, 0, 0], ["Zn", "1b", 0.5, 0.5, 0], ["Zn", "1c", 0.5, 0.5, 0.5], ["Zn", "2g", 0, 0.5, 0.6477], ["Zn", "2g", 0, 0.5, 0.878], ["Sn", "1d", 0, 0, 0.5]], "relaxed_in": "r²SCAN", "starting_structure": "a calculated one from the Alexandria database"}, "ground_state": {"method": "r²SCAN", "program": "our DFT code", "energy_above_hull_meV_per_atom": 40, "magnetic_order": "none"}, "run_times": {"this_property": ["Our DFT code, r²SCAN single point with Bader charges (10 atoms, 432 k-points): 39 s on 4 vCPUs (AMD EPYC)."]}}